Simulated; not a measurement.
{"property": "core-level binding energies and their shifts (XPS)", "surface": "bare amorphous Al₂O₃", "species": "pyridine (pyridine), adsorbed whole. Its N is bonded to 1 Al of the surface. Within the slab 1 Al–O bond opened and 2 Al–O bonds formed.", "structure_from": "r²SCAN+rVV10 in our DFT code relaxed it, after a search with a learned potential. It's the lowest structure found in which the adsorbate stays whole, and its reactions, which may lead lower, weren't searched for. In that functional it lies at -1.82 eV from the clean slab and the free adsorbate.", "series": ["Core levels after adsorption of pyridine on bare Al₂O₃, changing its form and face", "Core levels after adsorption of pyridine on amorphous Al₂O₃, changing how the surface is ended"], "slab": "The slab was cut from a glass that the learned potential PET-MAD-S 1.6 quenched from the melt, and that r²SCAN+rVV10 relaxed to zero stress. Its lower part is held, and carries three split water molecules. That potential placed the water, and annealed the slab, and r²SCAN+rVV10 then chose among several forms. Here its cell has 36 Al, 57 O, 11 H, 5 C and N in all, on 1.11 nm², which makes 0.90 of the added species per nm². This is one patch of 1.1 nm² of one glass, whose sites differ from each other and from other patches'.", "definition": "A binding energy is the energy that takes one electron out of that atom's core shell, with the other electrons relaxed and the nuclei held, as in the main line of an X-ray photoelectron spectrum (XPS). It counts from the clean face's vacuum level, with the substrate's own lines held where they are on the clean face, as spectra are aligned in practice. A measured spectrum counts from the sample's Fermi level, and so lies several eV lower, so it's the distances between the lines here, the substrate's included, that compare with one. A shift is this line less the other, so that a positive one is a higher binding energy. Its initial-state part is the change in the depth of the shell's Kohn–Sham level without a hole, and its final-state part is the rest, which is negative where the hole is better screened. Satellites, multiplets and vibrations are left out.", "method": "Plane-wave PAW DFT in VASP 6.6.1, in r²SCAN, HSE06 and PBEsol, all on that one structure, with a cutoff of 450 eV, real-space projectors, Gaussian smearing of 0.05 eV, the Γ point, and the Coulomb kernel cut off across the vacuum. The PAW files are Al_GW, O, H, C and N_GW. Each energy is the difference of two self-consistent total energies, with and without the hole (ΔSCF). The hole is spherical and has no spin, and the rest of the core is frozen. The runs have no spin. The electron leaves the slab. Our own classical correction turns the thin slab, with a hole in every cell, into a thick solid with one hole. It treats the hole as a charge in a layered dielectric (after Komsa and Pasquarello, Phys. Rev. Lett. 110, 095505, 2013), whose permittivity is the slab's own answer to a field in r²SCAN. With a hole the bands' fillings are held, with few or no empty bands, so VASP's warnings of too few bands and of their order are expected. The energy is minimised until a step gains under 3 meV, or for at most 16 steps (twice, if those still gain over 30), in PBEsol from the ground state's orbitals, and then in each other functional from the last one's. That aims at the state which grows out of the ground state, though where the hole pulls an empty level down, electrons can drift into it. Charges are Bader's, from critic2, and count the hole's own. They're only a rough guide to a shift, since a hole makes its atom's basin swell, and the border between two atoms of one element moves easily. So a species' gain of Bader electrons overstates what the hole draws from the slab, most of all where its atom is bonded to the surface. A bond here is a distance within about 0.4 Å of the sum of two covalent radii.", "scale": "The calculation gives only differences, so each functional is made to match one measured line of each element, which no shift depends on: N 1s at 405.52 eV in NH3 gas (as given by Jana and Herbert, 2023); C 1s at 290.84 eV in CH4 gas (as given by Wang and Chong, 2025); Al 2p3/2 at 72.7 eV from the Fermi level in aluminium (as given by Preobrajenski et al., 2021), with HSE06 made to match r²SCAN on AlCl3 gas instead; O 1s at 539.9 eV in H2O gas (as given by Ozaki et al., 2016). ", "known_errors": "Our lab check was on OH, water and small molecules on oxides, half of them on TiO₂. r²SCAN missed 14 measured shifts between two lines of one element in one sample by 0.30 eV on average, or 11% of their mean size (HSE06 by 0.31 eV and PBEsol by 0.29 eV), and by 1.1 at most, and had the right sign in 14 of the 14 of 0.2 eV or more. It missed 4 distances between lines of unlike elements by 0.34 eV on average, or 0.16% (HSE06 by 0.26 eV and PBEsol by 0.53 eV), and by 0.5 at most. That met our own marks. The scale of Al is set in a metallic crystal, and carries over to other materials less well. On such scales r²SCAN's binding energies of gases were off from measurements by -0.1 to +0.1 eV for Sn, -1.2 to -0.3 eV for Ti, -1.1 to -0.3 eV for Cr, +0.3 to +0.4 eV for Fe and +0.2 to +0.9 eV for Co (at most 0.3%), and no other element was tested. A distance between such a line and another element's has that error too, and shifts between like compounds should be surer. On the molecules by which we chose the PAW files, r²SCAN's shifts differed on average from those of all-electron PySCF, whose whole core relaxes, by 0.04 eV for N (1%; 8 molecules; 0.02 eV in the final-state part alone), 0.05 eV for C (1%; 10 molecules; 0.03 eV in the final-state part alone), 0.15 eV for Al (6%; 6 molecules; 0.09 eV in the final-state part alone) and 0.03 eV for O (2%; 8 molecules; 0.05 eV in the final-state part alone). In tests on a few insulators and semiconductors, a line moved by 0.03 eV on average and 0.16 at most with the holes twice as far apart, at the same coverage (21 holes, in PBEsol); by 0.03 eV on average and 0.10 at most with a thicker slab (9 holes, in PBEsol); by 0.01 eV on average and 0.08 at most with a finer k-mesh (15 holes, in PBEsol); by 0.03 eV on average and 0.13 at most with a cutoff of 600 eV and exact projectors (9 holes, in r²SCAN). Between our thin slabs of one compound, the distance of the substrate's own lines from each other varies by up to about 0.4 eV (0.7 in SrTiO₃). No shift of a surface species from a free molecule was checked against measurements, and such a one also has the error of the face's vacuum level. The lines are for this coverage, and include the field of the species in the other cells. In three PBEsol tests outside metals, a quarter of the coverage moved a line by 0.14 to 0.37 eV, or 14 to 27% of the species' change to the vacuum level. A line also depends on its structure: bonds 0.02 Å shorter moved one molecule's Hf 4f by 0.22 eV.", "substrate": {"about": "Its own lines are of a hole on one atom near the clean slab's middle, which is only 4 Å under its outermost atoms, moved by their initial-state shifts to the mean of that element's atoms there.", "binding_energy_eV": {"Al 2p3/2": {"r²SCAN": 80.01, "HSE06": 79.96, "PBEsol": 79.77}, "O 1s": {"r²SCAN": 536.87, "HSE06": 536.83, "PBEsol": 536.89}}, "standard_deviation_of_those_atoms'_levels_in_r²SCAN_eV": {"Al": 0.31, "O": 0.49}, "electronic_permittivity_in_the_slab's_middle_in_r²SCAN": 2.8, "change_of_the_vacuum_level_from_the_clean_face's_in_r²SCAN_eV": -1.71}, "lines": [{"line": "N 1s", "atom": "N1", "which_is": "N in pyridine, bonded to 2 C, and to Al of the surface", "atoms_like_it_with_itself": 1, "bond_lengths_ang": {"C": [1.35, 1.35], "surface Al": [2.0]}, "height_over_the_clean_face's_outermost_heavy_atom_ang": 0.6, "rerun": "So r²SCAN and HSE06 were run again from r²SCAN's own ground state, which stops sooner, with less of that transfer, and those are the values here. Where a transfer is real, the first value may be the better one. PBEsol's correction for the images takes the new dipole too. At first r²SCAN gave 406.57 eV.", "doubt": "Its energy was slow to settle, probably as electrons drifted into a level that the hole pulls down. So every functional's value may include some or all of that transfer, and a measured line may be split, or lie higher. ", "binding_energy_eV": {"r²SCAN": 406.75, "HSE06": 406.86, "PBEsol": 406.75}, "shifts": [{"from": "free pyridine's N bonded to 2 C", "eV": {"r²SCAN": 2.17, "HSE06": 2.24, "PBEsol": 2.06}, "initial-state_part_in_r²SCAN_eV": 3.36, "final-state_part_in_r²SCAN_eV": -1.19}], "in_r²SCAN": {"bader_charge_without_and_with_the_hole_e": [-1.47, -1.28], "species'_gain_of_bader_electrons_with_the_hole": 0.21, "correction_for_the_hole's_images_already_included_eV": 2.96}}, {"line": "C 1s", "atom": "C2", "which_is": "C in pyridine, bonded to H, N and C", "atoms_like_it_with_itself": 2, "bond_lengths_ang": {"H": [1.09], "N": [1.35], "C": [1.38]}, "height_over_the_clean_face's_outermost_heavy_atom_ang": 1.4, "binding_energy_eV": {"r²SCAN": 292.73, "HSE06": 292.84, "PBEsol": 292.68}, "shifts": [{"from": "free pyridine's C bonded to H, N and C", "eV": {"r²SCAN": 1.39, "HSE06": 1.44, "PBEsol": 1.29}, "initial-state_part_in_r²SCAN_eV": 2.41, "final-state_part_in_r²SCAN_eV": -1.02}], "in_r²SCAN": {"bader_charge_without_and_with_the_hole_e": [0.51, -0.71], "species'_gain_of_bader_electrons_with_the_hole": 0.11, "range_of_the_like_atoms'_initial-state_shifts_from_this_one_eV": [0.0, 0.06], "correction_for_the_hole's_images_already_included_eV": 3.06}}, {"line": "C 1s", "atom": "C3", "which_is": "C in pyridine, bonded to H and 2 C", "atoms_like_it_with_itself": 2, "bond_lengths_ang": {"H": [1.08], "C": [1.38, 1.39]}, "height_over_the_clean_face's_outermost_heavy_atom_ang": 2.1, "rerun": "So r²SCAN and HSE06 were run again from r²SCAN's own ground state, which stops sooner, with less of that transfer, and those are the values here. Where a transfer is real, the first value may be the better one. PBEsol's correction for the images takes the new dipole too. At first r²SCAN gave 291.81 eV.", "doubt": "Its energy was slow to settle, probably as electrons drifted into a level that the hole pulls down. So every functional's value may include some or all of that transfer, and a measured line may be split, or lie higher. ", "binding_energy_eV": {"r²SCAN": 292.01, "HSE06": 292.07, "PBEsol": 291.98}, "shifts": [{"from": "free pyridine's C bonded to H and 2 C (the mean of 2 such atoms, at 290.70 eV in r²SCAN)", "eV": {"r²SCAN": 1.31, "HSE06": 1.33, "PBEsol": 1.17}, "initial-state_part_in_r²SCAN_eV": 2.17, "final-state_part_in_r²SCAN_eV": -0.86}], "in_r²SCAN": {"bader_charge_without_and_with_the_hole_e": [0.02, -1.23], "species'_gain_of_bader_electrons_with_the_hole": 0.1, "correction_for_the_hole's_images_already_included_eV": 3.09}}, {"line": "C 1s", "atom": "C4", "which_is": "C in pyridine, bonded to H and 2 C", "atoms_like_it_with_itself": 1, "bond_lengths_ang": {"H": [1.08], "C": [1.39, 1.39]}, "height_over_the_clean_face's_outermost_heavy_atom_ang": 2.9, "rerun": "So r²SCAN and HSE06 were run again from r²SCAN's own ground state, which stops sooner, with less of that transfer, and those are the values here. Where a transfer is real, the first value may be the better one. PBEsol's correction for the images takes the new dipole too. At first r²SCAN gave 291.98 eV.", "doubt": "Its energy was slow to settle, probably as electrons drifted into a level that the hole pulls down. So every functional's value may include some or all of that transfer, and a measured line may be split, or lie higher. ", "binding_energy_eV": {"r²SCAN": 292.41, "HSE06": 292.5, "PBEsol": 292.33}, "shifts": [{"from": "free pyridine's C bonded to H and 2 C (the one at 291.01 eV in r²SCAN, 1.39 and 1.39 Å from its heavy neighbours)", "eV": {"r²SCAN": 1.4, "HSE06": 1.44, "PBEsol": 1.25}, "initial-state_part_in_r²SCAN_eV": 2.26, "final-state_part_in_r²SCAN_eV": -0.86}], "in_r²SCAN": {"bader_charge_without_and_with_the_hole_e": [0.01, -1.19], "species'_gain_of_bader_electrons_with_the_hole": 0.1, "correction_for_the_hole's_images_already_included_eV": 3.15}}, {"line": "Al 2p3/2", "atom": "Al5", "which_is": "surface Al bonded to 4 O, and to N of the species", "atoms_like_it_with_itself": 1, "bond_lengths_ang": {"O": [1.78, 1.78, 1.86, 1.88], "species N": [2.0]}, "height_over_the_clean_face's_outermost_heavy_atom_ang": -1.2, "binding_energy_eV": {"r²SCAN": 80.38, "HSE06": 80.34, "PBEsol": 80.13}, "shifts": [{"from": "the substrate's own line", "eV": {"r²SCAN": 0.37, "HSE06": 0.38, "PBEsol": 0.36}, "initial-state_part_in_r²SCAN_eV": 0.37, "final-state_part_in_r²SCAN_eV": 0.0}], "in_r²SCAN": {"bader_charge_without_and_with_the_hole_e": [2.48, 2.93], "correction_for_the_hole's_images_already_included_eV": 2.72}}, {"line": "O 1s", "atom": "O6", "which_is": "surface O bonded to 3 Al", "atoms_like_it_with_itself": 1, "bond_lengths_ang": {"Al": [1.77, 1.83, 1.87]}, "height_over_the_clean_face's_outermost_heavy_atom_ang": -2.8, "binding_energy_eV": {"r²SCAN": 536.41, "HSE06": 536.37, "PBEsol": 536.47}, "shifts": [{"from": "the substrate's own line", "eV": {"r²SCAN": -0.46, "HSE06": -0.46, "PBEsol": -0.42}, "initial-state_part_in_r²SCAN_eV": -0.41, "final-state_part_in_r²SCAN_eV": -0.05}], "in_r²SCAN": {"bader_charge_without_and_with_the_hole_e": [-1.66, -0.94], "correction_for_the_hole's_images_already_included_eV": 2.59}}, {"line": "O 1s", "atom": "O7", "which_is": "surface O bonded to 3 Al", "atoms_like_it_with_itself": 1, "bond_lengths_ang": {"Al": [1.72, 1.78, 2.03]}, "height_over_the_clean_face's_outermost_heavy_atom_ang": -1.3, "binding_energy_eV": {"r²SCAN": 537.02, "HSE06": 536.99, "PBEsol": 537.06}, "shifts": [{"from": "the substrate's own line", "eV": {"r²SCAN": 0.15, "HSE06": 0.16, "PBEsol": 0.17}, "initial-state_part_in_r²SCAN_eV": 0.13, "final-state_part_in_r²SCAN_eV": 0.02}], "in_r²SCAN": {"bader_charge_without_and_with_the_hole_e": [-1.65, -0.92], "correction_for_the_hole's_images_already_included_eV": 2.67}}, {"line": "Al 2p3/2", "atom": "Al8", "which_is": "surface Al bonded to 4 O", "atoms_like_it_with_itself": 1, "bond_lengths_ang": {"O": [1.73, 1.75, 1.75, 1.81]}, "height_over_the_clean_face's_outermost_heavy_atom_ang": -2.2, "binding_energy_eV": {"r²SCAN": 80.37, "HSE06": 80.35, "PBEsol": 80.13}, "shifts": [{"from": "the substrate's own line", "eV": {"r²SCAN": 0.35, "HSE06": 0.38, "PBEsol": 0.36}, "initial-state_part_in_r²SCAN_eV": 0.24, "final-state_part_in_r²SCAN_eV": 0.11}], "in_r²SCAN": {"bader_charge_without_and_with_the_hole_e": [2.47, 2.94], "correction_for_the_hole's_images_already_included_eV": 2.62}}, {"line": "Al 2p3/2", "atom": "Al9", "which_is": "surface Al bonded to 5 O", "atoms_like_it_with_itself": 2, "bond_lengths_ang": {"O": [1.75, 1.79, 1.8, 1.87, 2.16]}, "height_over_the_clean_face's_outermost_heavy_atom_ang": -2.4, "binding_energy_eV": {"r²SCAN": 80.14, "HSE06": 80.1, "PBEsol": 79.9}, "shifts": [{"from": "the substrate's own line", "eV": {"r²SCAN": 0.13, "HSE06": 0.13, "PBEsol": 0.13}, "initial-state_part_in_r²SCAN_eV": 0.04, "final-state_part_in_r²SCAN_eV": 0.09}], "in_r²SCAN": {"bader_charge_without_and_with_the_hole_e": [2.49, 2.95], "correction_for_the_hole's_images_already_included_eV": 2.6}}], "agreement_of_the_functionals": {"shifts_whose_sign_they_agree_on": 9, "shifts_whose_sign_they_disagree_on": 0, "their_mean_span": "0.09 eV, or 10% of the shifts' mean size"}, "clean_face's_top_atoms'_binding_energies_in_r²SCAN_eV": ["O bonded to 3 Al, 0.7 Å deep: 536.45", "O bonded to 3 Al, 1.3 Å deep: 537.56", "Al bonded to 4 O, 1.8 Å deep: 80.06", "O bonded to 2 Al, 1.2 Å deep: 535.84", "O bonded to 2 Al, 0.9 Å deep: 536.95", "Al bonded to 5 O, 0.9 Å deep: 79.80", "Al bonded to 5 O, 2.2 Å deep: 80.39", "Al bonded to 3 O, 0.5 Å deep: 79.98"], "structure": {"about": "In Å, with z along the outward normal. The atoms with lines are numbered, and the rest of the species and the slab's nearest atoms follow.", "cell_ang": [[10.363, 0.0, 0.0], [-0.074, 10.699, 0.0], [0.0, 0.0, 24.0]], "atoms": ["N1 0.00 0.00 0.00", "C2 0.00 1.09 0.79", "C3 -1.49 -1.08 1.53", "C4 -1.50 0.05 2.33", "Al5 0.88 0.06 -1.79", "O6 0.33 -6.74 -3.34", "O7 1.24 -1.68 -1.91", "Al8 2.36 1.88 -2.83", "Al9 -0.64 -5.18 -2.98", "C -0.72 -1.07 0.38", "C -0.73 1.14 1.96", "H -2.11 0.08 3.23", "H -2.07 -1.96 1.77", "H -0.67 -1.95 -0.25", "H 0.60 1.93 0.46", "H -0.70 2.05 2.56", "Al 0.09 -2.70 -2.67", "O 2.65 0.25 -2.33", "O 3.28 3.03 -1.89", "O -1.41 -6.09 -1.69", "O 0.88 1.83 -1.88", "Al 1.09 -7.18 -4.87", "O 0.87 -4.24 -2.88", "O -1.49 -4.90 -4.55", "O 2.23 2.07 -4.62", "Al -0.08 -7.43 -1.70", "O -0.36 0.05 -3.21", "Al 2.95 -1.37 -2.97", "O -1.39 -3.36 -2.09", "O 0.96 4.11 -0.58", "O -0.52 -7.78 -5.55", "O 2.76 -5.97 -4.13", "O 1.95 -1.19 -4.49", "Al 4.98 2.81 -2.26", "O 3.42 -3.08 -3.12", "Al -2.64 -7.16 -2.29", "O -0.53 -2.30 -4.32", "Al 2.51 4.41 -1.13", "O -2.60 -7.33 -4.01", "Al -1.91 -6.44 -5.49"]}, "run_times": ["the ground state of a slab in VASP, in PBEsol and then r²SCAN and then HSE06, with its answer to a field (110 atoms): 697 s on 16 vCPUs (AMD EPYC).", "a core hole of a slab in VASP, in PBEsol and then r²SCAN and then HSE06, 9 runs (110 atoms): 362 to 1,001 s each on 16 vCPUs (AMD EPYC, Intel Xeon).", "a core hole of a slab in VASP, in r²SCAN and then HSE06, 3 runs (110 atoms): 328 to 874 s each on 16 vCPUs (AMD EPYC, Intel Xeon)."]}